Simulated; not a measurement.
{"formula": "CuCdGaS3", "space_group": "Cm", "property": "surface energy and band edges", "of": {"face": "(1 0 0)", "terminations": ["Cu, with S at 0.09 Å beneath it as cut", "CdS, with Ga at 2.01 Å beneath it as cut"]}, "method": {"name": "r²SCAN on a slab", "program": "dft"}, "notes": ["The cut breaks 4.7 Cd–S (2.51 Å) and 4.7 Cu–S (2.31 Å) bonds per nm², for the two new faces together.", "The slab's two sides differ, so its energy and stress are their means, and any pair of numbers is in the order of the terminations.", "The slab is bare and stoichiometric. A learned potential (PET-OMat) chose its cut.", "The remaining notes are on the crystal's structure and ground state.", "r²SCAN puts Cu's and Ag's filled d levels too high, so such a compound's gap is typically 0.6 to 1.1 eV too narrow, and can close."], "caution": "Some of these results are doubtful; see the notes after them.", "structure": {"cell": {"a": 12.859, "b": 3.847, "c": 5.548, "beta": 115.39}, "sites": [["Cu", "2a", 0, 0, 0], ["Cd", "2a", 0.3315, 0, 0.3166], ["Ga", "2a", 0.6579, 0, 0.6318], ["S", "2a", 0.1497, 0, 0.87], ["S", "2a", 0.5075, 0, 0.2279], ["S", "2a", 0.8307, 0, 0.6121]], "relaxed_in": "r²SCAN", "starting_structure": "a calculated one, made by putting other elements into a structure from the Materials Project or the Crystallography Open Database and relaxing it with the learned potential PET-OMat", "slab": {"atoms": 24, "thickness_A": 23.2, "surface_cell": {"a": 3.85, "b": 5.55, "gamma": 90.0}}}, "values": {"mean_surface_energy_J_per_m2": null, "ionisation_energy_eV": null, "electron_affinity_eV": null}, "ground_state": {"method": "r²SCAN", "program": "dft", "energy_above_hull_meV_per_atom": 28, "magnetic_order": "none"}, "notes_on_the_results": {"notes": ["As cut, the slab seems to have an electric field inside, from a polar cut or from charge that passes between its sides, and it wasn't relaxed. Another termination of this face needn't have one. Such a field tilts a slab's levels, and makes its energy depend on its thickness. So its figures are unreliable, and none is given as a value."], "on_the_method": {"known_error": "None applies, since it gives no value."}}, "run_times": {"this_property": ["The learned potential PET-OMat, first guess at the structure, which DFT may not use (6 atoms): 14 s on 4 vCPUs (AMD EPYC).", "The learned potential PET-OMat, screening and relaxations of candidate slabs, 5 runs (at most 128 atoms): from 41 s (1 face) to 3.0 min (14 faces) on 16 vCPUs, summing to 6.1 min.", "r²SCAN relaxation in a fixed cell, 2 runs (8 k-points, cell with vacuum, 5 steps): 29 s (36 atoms) and 84 s (54 atoms) on 16 vCPUs (AMD EPYC).", "r²SCAN single point, 19 runs: from 12 s (12 atoms, 140 k-points) to 5.2 min (72 atoms, 54 k-points, cell with vacuum) on 16 vCPUs (AMD EPYC), summing to 25 min.", "r²SCAN single point, 7 runs: from 18 s (6 atoms, 324 k-points) to 46 s (12 atoms, 150 k-points) on 4 vCPUs, summing to 3.4 min.", "r²SCAN single point with band energies (54 atoms, 18 k-points, bands at 22 k-points, cell with vacuum): 2.7 min on 16 vCPUs (AMD EPYC).", "r²SCAN single point with band energies, 2 runs (6 atoms, bands at 1 k-point): 9 s (135 k-points) and 10 s (144 k-points) on 4 vCPUs (AMD EPYC).", "HSE06 single point with band energies (6 atoms, 135 k-points, bands at 1 k-point): 22 s on 16 vCPUs (AMD EPYC).", "HSE06 single point (36 atoms, 6 k-points, cell with vacuum): 13 min on 16 vCPUs (AMD EPYC).", "Together these used 13 vCPU-hours.", "These runs were for 7 cuts of its faces together."]}}